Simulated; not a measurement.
{"material": "amorphous Ti₀.₈Zr₀.₂O₂ on SiGe₃", "family": "amorphous insulators on silicon, germanium and other cubic channels", "design": {"channel": "SiGe3", "host": "Ti", "guest": "Zr", "share": 0.2, "nitrogen": 0}, "what": "one periodic stack of amorphous Ti₀.₈Zr₀.₂O₂ and SiGe₃(001), with two interfaces", "formula": "Ti32Zr8Ge64O96Si24", "method": "A stack is periodic, with two abrupt interfaces on SiGe₃(001), and has no native oxide, interlayer, hydrogen or fixed charge. The insulator has just enough extra anions to take the electrons of the faces' cut bonds. The channel is an unstrained, ordered cell of eight atoms, and not a random alloy. The insulator was melted and quenched between the faces by the learned potential PET-MAD, with every mass set to 25 u, under restraints that keep the channel whole, its back bonds free of anions, the anions apart and the film unpolarised. Then r²SCAN relaxed it for up to about eight steps at one k-point, with the channel's inner planes held, and lined up the two sides by the potentials at their atoms. The insulator's edges are medians over 6 cells of the glass alone, which PET-MAD quenched and r²SCAN relaxed. They are from PBE0 with 1/ε∞ of exact exchange, in one snapshot of PET-MAD's zero-point and 300 K vibrations. The channel's edges are HSE06's at r²SCAN's lattice, with the valence edge raised as spin–orbit coupling raises r²SCAN's. The code is our DFT code, but for the channel's lattice and spin–orbit shift and the glass's ε∞, which are VASP's.", "check_against_measurements": {"summary": "This method failed its check, against internal photoemission from one group on 12 channels and photoemission from seven groups on silicon. Between channels, a change in the insulator's conduction edge over the channel's valence edge was 0.68 eV off (root mean square), where 0.5 was allowed and predicting no change gives 0.70. A change of insulator was 0.69 eV off for electrons, against 0.64, and 0.87 for holes, against 0.92. Without silica, both were about twice as far off as predicting no change. Against internal photoemission, the conduction edges of insulators other than silica lay 0.5 eV too low on silicon, on average, and 0.5 eV too high on germanium. Barriers for holes were 0.7 eV too high on average, and Al₂O₃'s and HfO₂'s on silicon 0.9 to 2.3 eV too high. Nine of the alloy channels weren't compared, SiGe among them. The channel's gap, which the barrier for electrons subtracts, is unchecked, as are the density, the permittivity and the bonds.", "properties": {}}, "caveats": ["The potential feels no long-range field, and it sets where the ions near the interface end up, and so the interface's dipole. Melting eight pairs again in r²SCAN moved their mean barriers by up to 0.7 eV, and the standard errors leave that out.", "A stack has a gap if r²SCAN gives it over 0.3 eV at its one k-point. The others are averaged in, and the mean is unsound if they are the majority.", "By our own rule, a cell is partly crystallised if its cations' strongest Bragg peak is over half a perfect crystal's. Glassy ones have 0.15 to 0.4 of it, and some lie between.", "The hybrid's gaps of these glasses can miss those of real films by about 2 eV either way. Silica's is 9.9 eV against a measured 8.9 (Afanas'ev and Stesmans, 2000)."], "this_stack": {"electron_barrier_ev": 0.894, "hole_barrier_ev": 3.068, "r2scan_gap_at_one_k_point_ev": 0.911}, "mean_of_all_stacks": {"electron_barrier_ev": 0.874, "hole_barrier_ev": 3.089, "percent_with_a_gap": 90.0}, "partly_crystallised": false, "strongest_bragg_peak_of_the_cations": 0.219, "mean_atom_of_the_channel_faces": {"bonds_to_insulator_anions": 2.062, "bonds_to_insulator_cations": 0.125, "bonds_along_the_face": 0.0, "share_with_under_four_bonds": 0.062}, "largest_force_left_ev_angstrom": 0.182, "quench_ps": 13.8, "structure_from_learned_potential": {"lattice_angstrom": [[11.229, 0.0, 0.0], [0.0, 11.229, 0.0], [0.0, 0.0, 30.387]], "sites_fractional": [["Ge", 0.0219, 0.0009, 0.4613], ["Ge", 0.2371, 0.2148, 0.4676], ["Ge", 0.0285, 0.5219, 0.461], ["Ge", 0.2451, 0.7181, 0.4423], ["Ge", 0.5189, 0.0223, 0.4554], ["Ge", 0.7411, 0.2227, 0.4535], ["Ge", 0.5528, 0.4584, 0.4805], ["Ge", 0.7182, 0.7224, 0.4641], ["Ge", 0.3703, 0.125, 0.4123], ["Ge", 0.4056, 0.5936, 0.4174], ["Ge", 0.8826, 0.1081, 0.4131], ["Ge", 0.8712, 0.6205, 0.4176], ["Si", 0.136, 0.3691, 0.4203], ["Si", 0.1332, 0.8765, 0.4114], ["Si", 0.6311, 0.3723, 0.4136], ["Si", 0.6212, 0.8676, 0.4151], ["Si", 0.2511, 1.0, 0.3675], ["Si", 0.2512, 0.4968, 0.372], ["Si", 0.7478, 0.9911, 0.3701], ["Si", 0.7497, 0.4994, 0.3702], ["Ge", 0.0037, 0.2517, 0.3721], ["Ge", 0.9969, 0.7505, 0.3705], ["Ge", 0.4984, 0.2544, 0.3695], ["Ge", 0.4952, 0.7466, 0.3696], ["Ge", 0.1264, 0.1236, 0.3233], ["Ge", 0.3736, 0.3764, 0.3233], ["Ge", 0.1264, 0.6236, 0.3233], ["Ge", 0.3736, 0.8764, 0.3233], ["Ge", 0.6264, 0.1236, 0.3233], ["Ge", 0.8736, 0.3764, 0.3233], ["Ge", 0.6264, 0.6236, 0.3233], ["Ge", 0.8736, 0.8764, 0.3233], ["Ge", 0.0014, 0.9986, 0.2761], ["Ge", 0.2486, 0.2514, 0.2761], ["Ge", 0.0014, 0.4986, 0.2761], ["Ge", 0.2486, 0.7514, 0.2761], ["Ge", 0.5014, 0.9986, 0.2761], ["Ge", 0.7486, 0.2514, 0.2761], ["Ge", 0.5014, 0.4986, 0.2761], ["Ge", 0.7486, 0.7514, 0.2761], ["Ge", 0.3736, 0.1236, 0.2299], ["Ge", 0.3736, 0.6236, 0.2299], ["Ge", 0.8736, 0.1236, 0.2299], ["Ge", 0.8736, 0.6236, 0.2299], ["Si", 0.1264, 0.3764, 0.2299], ["Si", 0.1264, 0.8764, 0.2299], ["Si", 0.6264, 0.3764, 0.2299], ["Si", 0.6264, 0.8764, 0.2299], ["Si", 0.2486, 0.9986, 0.1848], ["Si", 0.2486, 0.4986, 0.1848], ["Si", 0.7486, 0.9986, 0.1848], ["Si", 0.7486, 0.4986, 0.1848], ["Ge", 0.0014, 0.2514, 0.1848], ["Ge", 0.0014, 0.7514, 0.1848], ["Ge", 0.5014, 0.2514, 0.1848], ["Ge", 0.5014, 0.7514, 0.1848], ["Ge", 0.1264, 0.1236, 0.1386], ["Ge", 0.3736, 0.3764, 0.1386], ["Ge", 0.1264, 0.6236, 0.1386], ["Ge", 0.3736, 0.8764, 0.1386], ["Ge", 0.6264, 0.1236, 0.1386], ["Ge", 0.8736, 0.3764, 0.1386], ["Ge", 0.6264, 0.6236, 0.1386], ["Ge", 0.8736, 0.8764, 0.1386], ["Ge", 0.0038, 0.9998, 0.0903], ["Ge", 0.2505, 0.2498, 0.0905], ["Ge", 0.0046, 0.4964, 0.0896], ["Ge", 0.2468, 0.7524, 0.0908], ["Ge", 0.5067, 0.9951, 0.0892], ["Ge", 0.7505, 0.2491, 0.0889], ["Ge", 0.5061, 0.4965, 0.0911], ["Ge", 0.7487, 0.7466, 0.0889], ["Ge", 0.3748, 0.1189, 0.0453], ["Ge", 0.3714, 0.6179, 0.0483], ["Ge", 0.8721, 0.1168, 0.042], ["Ge", 0.8741, 0.6145, 0.0432], ["Si", 0.1347, 0.379, 0.0427], ["Si", 0.1385, 0.8885, 0.0436], ["Si", 0.6304, 0.3768, 0.0428], ["Si", 0.6271, 0.8698, 0.0401], ["Si", 0.2759, 0.9953, 0.9927], ["Si", 0.2798, 0.4832, 0.9985], ["Si", 0.7725, 0.9704, 0.9953], ["Si", 0.7542, 0.4897, 0.9948], ["Ge", 0.0303, 0.2262, 0.9999], ["Ge", 0.9878, 0.7736, 0.006], ["Ge", 0.4788, 0.2665, 0.0005], ["Ge", 0.4665, 0.7594, 0.9986], ["O", 0.2728, 0.2134, 0.8881], ["O", 0.9845, 0.7583, 0.8609], ["O", 0.29, 0.5763, 0.6602], ["O", 0.3774, 0.0316, 0.8416], ["O", 0.8607, 0.9394, 0.592], ["O", 0.5384, 0.9981, 0.7704], ["O", 0.0697, 0.5228, 0.8224], ["Ti", 0.4294, 0.3875, 0.5563], ["O", 0.8038, 0.4553, 0.856], ["O", 0.9191, 0.9095, 0.7865], ["O", 0.2495, 0.5658, 0.9565], ["Ti", 0.606, 0.6161, 0.9144], ["Ti", 0.7562, 0.315, 0.5546], ["O", 0.2145, 0.3174, 0.8046], ["O", 0.7536, 0.777, 0.5173], ["O", 0.6246, 0.6059, 0.4925], ["Ti", 0.4337, 0.3749, 0.7423], ["O", 0.4028, 0.4542, 0.5002], ["O", 0.7268, 0.0262, 0.9503], ["Ti", 0.2906, 0.9432, 0.8039], ["O", 0.131, 0.6421, 0.4699], ["Ti", 0.6167, 0.0007, 0.7169], ["Ti", 0.387, 0.0887, 0.5503], ["O", 0.4652, 0.6387, 0.8653], ["O", 0.9928, 0.2951, 0.8467], ["O", 0.4833, 0.9506, 0.6822], ["Ti", 0.208, 0.8695, 0.5904], ["O", 0.5919, 0.3573, 0.5245], ["Ti", 0.7908, 0.5318, 0.8063], ["Zr", 0.0292, 0.9551, 0.836], ["O", 0.6638, 0.3088, 0.6221], ["O", 0.9561, 0.8648, 0.6928], ["O", 0.9521, 0.9146, 0.5012], ["O", 0.0628, 0.8229, 0.5742], ["O", 0.5016, 0.011, 0.5917], ["O", 0.5655, 0.7146, 0.7476], ["Ti", 0.5374, 0.9438, 0.8309], ["Zr", 0.8975, 0.356, 0.9033], ["Ti", 0.3296, 0.8983, 0.6962], ["Zr", 0.6547, 0.7074, 0.6936], ["Ti", 0.0517, 0.6558, 0.9048], ["O", 0.4827, 0.2591, 0.8603], ["O", 0.8447, 0.9533, 0.8691], ["O", 0.2781, 0.7582, 0.718], ["O", 0.1064, 0.3199, 0.6464], ["Ti", 0.5914, 0.1699, 0.7853], ["O", 0.5978, 0.4637, 0.8978], ["Ti", 0.0493, 0.3685, 0.8015], ["Ti", 0.1731, 0.462, 0.6356], ["O", 0.7884, 0.2077, 0.893], ["Ti", 0.5816, 0.3999, 0.8414], ["O", 0.8242, 0.3968, 0.964], ["O", 0.4136, 0.826, 0.8075], ["O", 0.6643, 0.3099, 0.803], ["O", 0.0596, 0.5344, 0.6063], ["O", 0.297, 0.7415, 0.5774], ["Ti", 0.6041, 0.1504, 0.6071], ["Zr", 0.8411, 0.9658, 0.6567], ["Ti", 0.6866, 0.4053, 0.6688], ["O", 0.8529, 0.4202, 0.6823], ["O", 0.9052, 0.4557, 0.7686], ["O", 0.6269, 0.5418, 0.8054], ["O", 0.7053, 0.1524, 0.5646], ["O", 0.3005, 0.0434, 0.94], ["O", 0.6534, 0.5584, 0.6547], ["Zr", 0.6806, 0.6501, 0.563], ["O", 0.6721, 0.5869, 0.9697], ["Ti", 0.9114, 0.7979, 0.7432], ["O", 0.3043, 0.9972, 0.7448], ["O", 0.5701, 0.3691, 0.7081], ["O", 0.6694, 0.1471, 0.7336], ["Zr", 0.4618, 0.6437, 0.7946], ["O", 0.0481, 0.7364, 0.9545], ["Ti", 0.8021, 0.7913, 0.8517], ["O", 0.1454, 0.1113, 0.9862], ["O", 0.8308, 0.6532, 0.7131], ["Zr", 0.4026, 0.6319, 0.6091], ["Ti", 0.3311, 0.3315, 0.8483], ["Ti", 0.1241, 0.6717, 0.8107], ["O", 0.4791, 0.7423, 0.6569], ["O", 0.2409, 0.9072, 0.6482], ["O", 0.167, 0.843, 0.8208], ["O", 0.0756, 0.0347, 0.8937], ["O", 0.1624, 0.1242, 0.6961], ["O", 0.5487, 0.009, 0.8928], ["Ti", 0.9113, 0.8336, 0.5537], ["Zr", 0.2318, 0.1814, 0.7531], ["O", 0.3005, 0.3322, 0.7166], ["O", 0.2552, 0.0086, 0.5642], ["O", 0.0393, 0.6978, 0.7586], ["O", 0.4382, 0.9978, 0.5041], ["O", 0.5174, 0.5267, 0.576], ["O", 0.4691, 0.6878, 0.9443], ["Ti", 0.4299, 0.1218, 0.9025], ["O", 0.8616, 0.676, 0.578], ["O", 0.6979, 0.8137, 0.6373], ["O", 0.7347, 0.8864, 0.7162], ["O", 0.3622, 0.8751, 0.9879], ["O", 0.9008, 0.3461, 0.5794], ["O", 0.6558, 0.0783, 0.8305], ["O", 0.8122, 0.2901, 0.4983], ["O", 0.537, 0.7612, 0.5776], ["O", 0.4594, 0.229, 0.5821], ["O", 0.3727, 0.3789, 0.9839], ["Ti", 0.9267, 0.5067, 0.5702], ["O", 0.6687, 0.0475, 0.6526], ["O", 0.9818, 0.5045, 0.5151], ["O", 0.315, 0.455, 0.8833], ["O", 0.6304, 0.1226, 0.4729], ["O", 0.1019, 0.5235, 0.7008], ["O", 0.8252, 0.6895, 0.8028], ["O", 0.7529, 0.4893, 0.5599], ["O", 0.919, 0.1202, 0.668], ["Ti", 0.1571, 0.1394, 0.9227], ["O", 0.3201, 0.2258, 0.5172], ["Ti", 0.2539, 0.6017, 0.7203], ["Ti", 0.0389, 0.2178, 0.6864], ["Ti", 0.73, 0.064, 0.89], ["O", 0.0564, 0.2723, 0.7461], ["O", 0.9912, 0.5139, 0.9108], ["O", 0.4973, 0.1968, 0.9482], ["Ti", 0.938, 0.5241, 0.7146], ["O", 0.7373, 0.6973, 0.8931], ["O", 0.2047, 0.6712, 0.8776], ["O", 0.4303, 0.2175, 0.7702], ["O", 0.1518, 0.0628, 0.8026], ["O", 0.265, 0.6265, 0.7878], ["O", 0.0315, 0.2562, 0.9402], ["O", 0.4373, 0.4324, 0.8084], ["O", 0.3043, 0.4507, 0.5914], ["Ti", 0.5513, 0.8711, 0.6231], ["O", 0.4052, 0.544, 0.7353], ["Ti", 0.3345, 0.6058, 0.9034], ["O", 0.1211, 0.1119, 0.4817], ["O", 0.6506, 0.8341, 0.8328], ["O", 0.8752, 0.8731, 0.986]]}, "structure_after_r2scan": {"lattice_angstrom": [[11.229, 0.0, 0.0], [0.0, 11.229, 0.0], [0.0, 0.0, 30.387]], "sites_fractional": [["Ge", 0.0245, 0.997, 0.4613], ["Ge", 0.2348, 0.2106, 0.4671], ["Ge", 0.0281, 0.5218, 0.4618], ["Ge", 0.2449, 0.7094, 0.4405], ["Ge", 0.5225, 0.0227, 0.4565], ["Ge", 0.7436, 0.222, 0.4541], ["Ge", 0.5568, 0.4574, 0.4801], ["Ge", 0.7207, 0.7222, 0.4637], ["Ge", 0.3721, 0.1225, 0.4132], ["Ge", 0.4068, 0.5894, 0.4165], ["Ge", 0.884, 0.1059, 0.414], ["Ge", 0.8734, 0.62, 0.4178], ["Si", 0.1349, 0.3681, 0.4218], ["Si", 0.1368, 0.875, 0.412], ["Si", 0.6352, 0.3696, 0.4139], ["Si", 0.6214, 0.8665, 0.4162], ["Si", 0.252, 0.9996, 0.3673], ["Si", 0.2487, 0.4957, 0.3719], ["Si", 0.7478, 0.9911, 0.3703], ["Si", 0.7503, 0.4998, 0.3698], ["Ge", 0.0037, 0.2512, 0.3722], ["Ge", 0.9985, 0.7513, 0.3702], ["Ge", 0.499, 0.254, 0.3697], ["Ge", 0.4946, 0.7468, 0.3696], ["Ge", 0.1264, 0.1236, 0.3233], ["Ge", 0.3736, 0.3764, 0.3233], ["Ge", 0.1264, 0.6236, 0.3233], ["Ge", 0.3736, 0.8764, 0.3233], ["Ge", 0.6264, 0.1236, 0.3233], ["Ge", 0.8736, 0.3764, 0.3233], ["Ge", 0.6264, 0.6236, 0.3233], ["Ge", 0.8736, 0.8764, 0.3233], ["Ge", 0.0014, 0.9986, 0.2761], ["Ge", 0.2486, 0.2514, 0.2761], ["Ge", 0.0014, 0.4986, 0.2761], ["Ge", 0.2486, 0.7514, 0.2761], ["Ge", 0.5014, 0.9986, 0.2761], ["Ge", 0.7486, 0.2514, 0.2761], ["Ge", 0.5014, 0.4986, 0.2761], ["Ge", 0.7486, 0.7514, 0.2761], ["Ge", 0.3736, 0.1236, 0.2299], ["Ge", 0.3736, 0.6236, 0.2299], ["Ge", 0.8736, 0.1236, 0.2299], ["Ge", 0.8736, 0.6236, 0.2299], ["Si", 0.1264, 0.3764, 0.2299], ["Si", 0.1264, 0.8764, 0.2299], ["Si", 0.6264, 0.3764, 0.2299], ["Si", 0.6264, 0.8764, 0.2299], ["Si", 0.2486, 0.9986, 0.1848], ["Si", 0.2486, 0.4986, 0.1848], ["Si", 0.7486, 0.9986, 0.1848], ["Si", 0.7486, 0.4986, 0.1848], ["Ge", 0.0014, 0.2514, 0.1848], ["Ge", 0.0014, 0.7514, 0.1848], ["Ge", 0.5014, 0.2514, 0.1848], ["Ge", 0.5014, 0.7514, 0.1848], ["Ge", 0.1264, 0.1236, 0.1386], ["Ge", 0.3736, 0.3764, 0.1386], ["Ge", 0.1264, 0.6236, 0.1386], ["Ge", 0.3736, 0.8764, 0.1386], ["Ge", 0.6264, 0.1236, 0.1386], ["Ge", 0.8736, 0.3764, 0.1386], ["Ge", 0.6264, 0.6236, 0.1386], ["Ge", 0.8736, 0.8764, 0.1386], ["Ge", 0.0006, 0.0022, 0.091], ["Ge", 0.2478, 0.2517, 0.0915], ["Ge", 0.0013, 0.4983, 0.0904], ["Ge", 0.2443, 0.7541, 0.092], ["Ge", 0.5037, 0.9974, 0.0903], ["Ge", 0.749, 0.25, 0.0901], ["Ge", 0.5042, 0.4978, 0.0922], ["Ge", 0.7461, 0.7481, 0.0895], ["Ge", 0.3703, 0.1203, 0.0465], ["Ge", 0.3698, 0.6207, 0.0499], ["Ge", 0.867, 0.1187, 0.0423], ["Ge", 0.8702, 0.6156, 0.0432], ["Si", 0.1306, 0.38, 0.0436], ["Si", 0.1338, 0.8885, 0.045], ["Si", 0.6272, 0.3766, 0.0444], ["Si", 0.6221, 0.8721, 0.0412], ["Si", 0.2671, 0.9974, 0.9957], ["Si", 0.2773, 0.4848, 0.0017], ["Si", 0.7675, 0.9706, 0.9975], ["Si", 0.7454, 0.4918, 0.9968], ["Ge", 0.0265, 0.2257, 0.0028], ["Ge", 0.9838, 0.7753, 0.0082], ["Ge", 0.4748, 0.2689, 0.0035], ["Ge", 0.4606, 0.7645, 0.0009], ["O", 0.26, 0.2143, 0.891], ["O", 0.9764, 0.7596, 0.8615], ["O", 0.2874, 0.5725, 0.6624], ["O", 0.3699, 0.0327, 0.8421], ["O", 0.8511, 0.9425, 0.5913], ["O", 0.5414, 0.0039, 0.7719], ["O", 0.0639, 0.5209, 0.8235], ["Ti", 0.4337, 0.3902, 0.556], ["O", 0.8019, 0.4647, 0.8594], ["O", 0.9143, 0.9168, 0.7857], ["O", 0.2457, 0.5688, 0.9601], ["Ti", 0.5961, 0.6195, 0.9179], ["Ti", 0.7583, 0.3195, 0.5548], ["O", 0.2058, 0.3144, 0.8064], ["O", 0.7521, 0.7788, 0.5172], ["O", 0.6274, 0.6054, 0.4929], ["Ti", 0.4292, 0.379, 0.7457], ["O", 0.4064, 0.4529, 0.5001], ["O", 0.72, 0.0232, 0.952], ["Ti", 0.2832, 0.9429, 0.8037], ["O", 0.1301, 0.6426, 0.4706], ["Ti", 0.6215, 0.0111, 0.7188], ["Ti", 0.3871, 0.0923, 0.5503], ["O", 0.4541, 0.6368, 0.8682], ["O", 0.9853, 0.2964, 0.8476], ["O", 0.4908, 0.9589, 0.6845], ["Ti", 0.2075, 0.8707, 0.5929], ["O", 0.5941, 0.3608, 0.526], ["Ti", 0.7784, 0.5305, 0.8086], ["Zr", 0.0214, 0.9541, 0.8366], ["O", 0.6536, 0.3193, 0.6247], ["O", 0.952, 0.8675, 0.6919], ["O", 0.9561, 0.9124, 0.5027], ["O", 0.0585, 0.8301, 0.5797], ["O", 0.505, 0.0171, 0.5946], ["O", 0.5573, 0.7191, 0.7499], ["Ti", 0.5286, 0.9526, 0.8325], ["Zr", 0.8932, 0.3595, 0.9052], ["Ti", 0.3387, 0.8882, 0.6964], ["Zr", 0.6477, 0.7171, 0.6968], ["Ti", 0.0418, 0.6598, 0.9063], ["O", 0.4681, 0.2642, 0.8646], ["O", 0.8376, 0.9533, 0.8701], ["O", 0.268, 0.7567, 0.7196], ["O", 0.1098, 0.3227, 0.6473], ["Ti", 0.5936, 0.1777, 0.7872], ["O", 0.5902, 0.4659, 0.901], ["Ti", 0.0421, 0.3678, 0.802], ["Ti", 0.1745, 0.4637, 0.6344], ["O", 0.7857, 0.208, 0.8964], ["Ti", 0.564, 0.4054, 0.8454], ["O", 0.8146, 0.4026, 0.9643], ["O", 0.4079, 0.8283, 0.8093], ["O", 0.657, 0.319, 0.8088], ["O", 0.0576, 0.5407, 0.6081], ["O", 0.2926, 0.7385, 0.581], ["Ti", 0.6053, 0.1591, 0.6098], ["Zr", 0.8393, 0.9718, 0.6556], ["Ti", 0.6764, 0.4182, 0.6706], ["O", 0.8407, 0.4378, 0.6829], ["O", 0.8962, 0.4583, 0.7697], ["O", 0.6133, 0.5461, 0.8097], ["O", 0.7097, 0.1602, 0.5682], ["O", 0.2923, 0.045, 0.9426], ["O", 0.6315, 0.5703, 0.6572], ["Zr", 0.6773, 0.6519, 0.5613], ["O", 0.6572, 0.5879, 0.9735], ["Ti", 0.9023, 0.8075, 0.7425], ["O", 0.3063, 0.9927, 0.7452], ["O", 0.5702, 0.3779, 0.7128], ["O", 0.6775, 0.1562, 0.7376], ["Zr", 0.4517, 0.6484, 0.7975], ["O", 0.0432, 0.7401, 0.9559], ["Ti", 0.7888, 0.7911, 0.8551], ["O", 0.1357, 0.1069, 0.9885], ["O", 0.8176, 0.6611, 0.7164], ["Zr", 0.4012, 0.6308, 0.6116], ["Ti", 0.3163, 0.334, 0.8518], ["Ti", 0.1112, 0.6727, 0.8115], ["O", 0.4567, 0.7591, 0.6601], ["O", 0.2471, 0.9107, 0.6501], ["O", 0.1584, 0.8428, 0.821], ["O", 0.0679, 0.0313, 0.8945], ["O", 0.1688, 0.1268, 0.6966], ["O", 0.5401, 0.016, 0.8945], ["Ti", 0.9101, 0.8361, 0.5545], ["Zr", 0.2318, 0.1794, 0.7546], ["O", 0.2963, 0.3358, 0.7202], ["O", 0.2593, 0.0053, 0.5656], ["O", 0.0225, 0.6968, 0.7603], ["O", 0.4445, 0.0, 0.5065], ["O", 0.5157, 0.5285, 0.5766], ["O", 0.4605, 0.6939, 0.9462], ["Ti", 0.4213, 0.1262, 0.9053], ["O", 0.8569, 0.6815, 0.5793], ["O", 0.6879, 0.8276, 0.6417], ["O", 0.7352, 0.8925, 0.7196], ["O", 0.3531, 0.8766, 0.9904], ["O", 0.902, 0.3512, 0.5808], ["O", 0.6497, 0.0857, 0.8336], ["O", 0.813, 0.2937, 0.4991], ["O", 0.5353, 0.7567, 0.5819], ["O", 0.4598, 0.2316, 0.5821], ["O", 0.3714, 0.3827, 0.9865], ["Ti", 0.9258, 0.5123, 0.5716], ["O", 0.6756, 0.0668, 0.6564], ["O", 0.979, 0.5116, 0.5164], ["O", 0.301, 0.4571, 0.8868], ["O", 0.6287, 0.1281, 0.4749], ["O", 0.0944, 0.5255, 0.7049], ["O", 0.811, 0.6884, 0.8073], ["O", 0.7522, 0.4925, 0.5632], ["O", 0.9257, 0.1204, 0.6679], ["Ti", 0.1467, 0.1364, 0.9246], ["O", 0.3175, 0.2225, 0.5173], ["Ti", 0.247, 0.6001, 0.7224], ["Ti", 0.0443, 0.2182, 0.6871], ["Ti", 0.7251, 0.0654, 0.8922], ["O", 0.053, 0.2698, 0.7463], ["O", 0.9909, 0.5134, 0.9139], ["O", 0.4908, 0.1973, 0.951], ["Ti", 0.931, 0.5335, 0.7175], ["O", 0.7297, 0.7009, 0.8986], ["O", 0.194, 0.6735, 0.8797], ["O", 0.4313, 0.2199, 0.7719], ["O", 0.1479, 0.0617, 0.8026], ["O", 0.2544, 0.6299, 0.7895], ["O", 0.0248, 0.2541, 0.9428], ["O", 0.4222, 0.4336, 0.8112], ["O", 0.3043, 0.4545, 0.5921], ["Ti", 0.5421, 0.8766, 0.6246], ["O", 0.3999, 0.5472, 0.7388], ["Ti", 0.323, 0.6093, 0.9063], ["O", 0.1172, 0.1117, 0.483], ["O", 0.6384, 0.8377, 0.838], ["O", 0.87, 0.8732, 0.9884]]}, "definitions": "The barrier for holes is the channel's valence edge less the insulator's, and that for electrons is the insulator's conduction edge less the channel's. By our own rule, the glass's valence edge passes over one filled level for every 20 anions, which in oxides usually puts it 0.2 to 0.7 eV under the highest, and with nitrogen can put it further. Its conduction edge passes over up to as many empty levels that are spread over fewer than ten atoms.", "run_times": ["r²SCAN and HSE06 on the channel's crystal in our DFT code (8 atoms): 227 s on 16 vCPUs (AMD EPYC).", "melt, quench and vibrations of the glass with PET-MAD, 6 runs (105 atoms): 916 to 2,461 s each on 4 vCPUs (AMD EPYC, Intel Xeon).", "r²SCAN relaxation of the glass in our DFT code, 6 runs (105 atoms): 199 to 940 s each on 16 vCPUs (AMD EPYC, Intel Xeon).", "levels of the glass in our DFT code, once with HSE06 and twice with dielectric-dependent PBE0, 6 runs (105 atoms): 274 to 733 s each on 16 vCPUs (AMD EPYC, Intel Xeon).", "melt and quench of the insulator on the channel with PET-MAD, 10 runs (224 atoms): 1,045 to 4,092 s each on 16 vCPUs (AMD EPYC).", "r²SCAN relaxation of the stack in our DFT code, 10 runs (224 atoms): 155 to 643 s each on 16 vCPUs (AMD EPYC, Intel Xeon)."]}